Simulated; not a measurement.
{"formula": "Rb2Yb2BiP", "space_group": "P4mm", "property": "spin–orbit splittings at the band edges", "method": {"name": "r²SCAN with spin–orbit coupling", "program": "dft", "known_error": "In our tests on 11 semiconductors with no atom heavier than tellurium, r²SCAN's split-off energies were typically 5% under the measured ones (in Carrier and Wei, arXiv:cond-mat/0403409), while its gaps are usually too narrow, and its spin splittings have had only one test against measurement (Sakano et al., arXiv:1205.3005)."}, "notes": ["The bands, and so the gap, were made self-consistent with spin–orbit coupling, with no atom moved.", "The remaining notes are on the crystal's structure and ground state.", "r²SCAN binds trivalent Yb too weakly, by about 0.6 eV for each Yb atom beyond its usual error, and divalent YbCl₂ by 0.4, in our tests against measurement.", "r²SCAN puts ytterbium's filled 4f states too high, so the real gap may be much wider than r²SCAN's.", "With spin–orbit coupling a gap in r²SCAN+rVV10 is usually too narrow, so it needn't be nearer the real one than the gap without."], "values": {"r²SCAN_gap_without_the_coupling_eV": 0.23, "r²SCAN_gap_with_the_coupling_eV": 0.0}, "structure": {"cell": {"a": 5.118, "c": 8.317}, "sites": [["Rb", "1a", 0, 0, 0], ["Rb", "1b", 0.5, 0.5, 0.2588], ["Yb", "2c", 0.5, 0, 0.6557], ["Bi", "1a", 0, 0, 0.4319], ["P", "1b", 0.5, 0.5, 0.8097]], "relaxed_in": "r²SCAN+rVV10", "starting_structure": "a calculated one from the Open Quantum Materials Database"}, "ground_state": {"method": "r²SCAN+rVV10", "program": "dft", "energy_above_hull_meV_per_atom": 122, "magnetic_order": "none"}, "notes_on_the_results": {"notes": ["With the coupling any gap is under 0.05 eV in this functional, so there are no band edges to tell of.", "The remaining notes are on the crystal's structure and ground state.", "Spin–orbit coupling takes the ground state's density of states at the Fermi level from 0.00 to 10.08 per eV per atom."]}, "run_times": {"this_property": ["r²SCAN single point, 2 runs (6 atoms): 9 s (75 k-points) and 29 s (192 k-points) on 4 vCPUs (Intel Xeon).", "r²SCAN single point with band energies, 2 runs (6 atoms, 100 k-points): 26 s (bands at 65 k-points) and 31 s (bands at 23 k-points) on 4 vCPUs (Intel Xeon).", "r²SCAN+SOC single point with band energies (6 atoms, 64 k-points, with a search for the band edges over many further k-points): 54 s on 16 vCPUs (Intel Xeon).", "Together these used 21 vCPU-minutes."]}}